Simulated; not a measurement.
{"title": "A matched pair for the selective deposition of Si: Si₂H₆, with no inhibitor, on bare Si and on HfO₂", "precursor": "Si₂H₆ [disilane]", "series": ["Selective deposition: each precursor, with no inhibitor, on two surfaces. The first is bare Si(100), with buckled dimers (p(2×2)), and the second is amorphous HfO₂ with 6.7 OH per nm²", "Selective deposition: Si₂H₆ [disilane], with no inhibitor, on two surfaces. The first is bare Si(100), with buckled dimers (p(2×2)), and the second is each member in turn"], "method": "Plane-wave PAW DFT, on periodic slabs. Learned potentials quenched any glass and proposed the poses and paths, and r²SCAN+rVV10 refined the lowest, so it gives the structures, bond lengths and charges. The other functionals' energies are single points on those structures, with hybrids only where the slab has a gap. A lower pose or path may exist, and only a few sorts of first reaction were searched.", "known_errors": "Such calculations failed our test of whether they predict a measured selectivity. A kinetic rule, which we fixed beforehand, turned their energies into a call of growth on one surface, on the other, or with no selectivity. It was right for 22 of 50 published cases (44%), where always saying “no selectivity” is right for 25. Of the 25 selective cases it got 6 and had 3 backwards, and it called 9 of the other 25 selective. Where all the functionals agreed it was right for 19 of 38. On 24 further cases it got 11, as does that same guess. This tests the slabs, the energies and that rule together, and says nothing of any one energy's accuracy. The simpler comparisons of rates that are given here weren't tested themselves, and neither they nor the methods' agreement should be read as a forecast of whether or where a film grows. Each surface is one small, ideal patch, which is taken to stay as it is. A rate is that of the most reactive site that was found, however scarce, so a face with few such sites can seem as reactive as one with many. Steps, grain boundaries, dirt, later reactions, the precursor's decomposition in the gas and the growth of nuclei are left out, so a ratio of first steps' rates isn't a film's selectivity. This method's transition states missed our check against measurements: r²SCAN+rVV10 put 18 of 19, mostly of small molecules on silicon and metals, lower against the gas than experiments do, and was off by 0.38 eV on average (76% of their mean size, or 3.7 decades in a rate at 250 °C), and rev-vdW-DF2 by 0.30 eV (59%). A second check judged r²SCAN+rVV10's mean errors by pass marks that we fixed beforehand. Its measurements are mostly of small molecules, and its desorptions mostly of weakly bound ones, near 200 K. The 55 free-energy barriers to desorption from metals were 22% off, mostly too high, which passes, but is no better than guessing one value for all (rev-vdW-DF2 was 30% off, mostly too low, and misses). Without Au and Ag r²SCAN+rVV10's error is 32%, which would miss. The 31 on bare oxides and graphite were 18% off, which passes (rev-vdW-DF2 was 29% off, and misses). The 20 prefactors of desorption were 1.5 decades off, mostly too high, which only just passes, but is no better than guessing one value for all. The 16 free-energy barriers to a first reaction on metals were 26% off, mostly too low, which misses (rev-vdW-DF2 was 26% off, mostly too low, and misses). The 14 free-energy barriers to a layer's decomposition on metals were 51% off, mostly too high, which misses, and is no better than guessing one value for all (rev-vdW-DF2 was 50% off, and misses). The worst was four times too high, in a perfect layer that left its fragments no free site, and 3 more layers gave no value. The 10 chances that a precursor reacts at a collision were 4.2 decades off, too high in 8, which misses, and is no better than guessing one value for all (rev-vdW-DF2 was 4.0 decades off, too high in 8, and misses). About half of those references are our estimates from the dose that saturates a face, whereas the calculation is for its best site. The 12 chances that H₂ or CH₄ reacts at a collision with a metal were 1.6 decades off, too high in 12, which passes (rev-vdW-DF2 was 1.0 decades off, too high in 10, and passes). The 43 full layers' densities were 27% off, which misses. On metals the outcome was right for 42 of 43 molecules that react on heating, and 18 of 27 that leave whole, which misses. Another 5 of its slowest cases hadn't ended. No rate was checked for a precursor of Mo, Ru or Hf, on a native oxide, or for any precursor on a layer.", "definitions": "Energies are electronic ones, in eV, with no zero-point term. A binding energy, a top and a reaction energy count from the surface and the molecule apart, and are negative where they lie lower. A reaction's top is its highest saddle, or what stands in for one, and its products may lie higher still. Its barrier is that top above the whole molecule's bound state, as it's given. No barrier was searched between that state and the gas or a path's start, so the desorption barrier is taken as the binding's size. A reaction's values are those of the site where its path was followed, and its product may lie lower at another. A table of the fastest reaction's rates takes each method's own fastest at each temperature. A star marks what is bound to the surface, and ·H a molecule or ligand that has taken up a hydrogen.", "rates": {"about": "Rates are by transition-state theory, from each named method's energies on r²SCAN+rVV10's structures, with a value for each temperature. The spread is the range of the methods' logarithms. rev-vdW-DF2 and optB88-vdW are close kin, so their agreement shows little. Gases are ideal, with their translation, rigid rotation, symmetry number and spin. Calculated vibrations are r²SCAN+rVV10's harmonic ones, of the whole molecule and of the surface's light atoms that it engages. A small imaginary one counts as real, and any under 50 cm⁻¹ is raised to that. Estimated vibrations come from a rule of ours, which turns a gas's rigid motions into soft vibrations and is fitted to calculated ones, so their prefactors are only typical ones. On 919 calculated states, most of them outside that fit, it misses the free energy's thermal part by 12% on average (about 13-fold in a rate at 280 °C), and by far more with bulky ligands, so it's shifted to match a like calculated state where there is one. Every site is taken to cover 0.2 nm², to match the calculated one, to ignore its neighbours and to trap each molecule that strikes it while it's empty. Desorption follows from that by detailed balance. “At once” marks a constant over kT/h, about 10¹³ s⁻¹, where this theory fails and no spread is given. A reaction's rate is how fast an unreacted site is converted for good, if that were its only reaction. A product can fall back until its by-product leaves, or until a further step uses it up, which is assumed to take a second. Only the time that a site spends unreacted is counted, so a rate can exceed that step's. The rate includes the wait for a molecule, so it can't exceed the collisions, and methods that all reach that limit may still differ on the barrier. Tunnelling, other conformers and a weakly bound molecule's free gliding are left out, so the spread isn't the whole error. These are single steps on an ideal face, and not rates of growth.", "celsius": [400, 500, 600], "pressures_Pa": {"precursor": 10}}, "surfaces": {"bare Si": {"is": "bare Si(100), with buckled dimers (p(2×2))", "note": "The p(2×2) buckling stands in for the real face's closely related c(4×2).", "slab's_band_edges_from_the_vacuum_eV": {"r²SCAN+rVV10": {"highest_filled": -5.35, "lowest_empty": -4.9}, "HSE06-D3(BJ)": {"highest_filled": -5.51, "lowest_empty": -4.7}}}, "HfO₂": {"is": "amorphous HfO₂ with 6.7 OH per nm²", "note": "This is one patch of 1.2 nm² of one glass, whose sites differ from each other and from other patches'.", "slab's_band_edges_from_the_vacuum_eV": {"r²SCAN+rVV10": {"highest_filled": -5.69, "lowest_empty": -1.4}, "HSE06-D3(BJ)": {"highest_filled": -6.39, "lowest_empty": -1.07}}}}, "precursor_on_the_clean_surfaces": {"bare Si": {"cell": "1.18 nm², 72 atoms before the gas, 2×2 k-points and 510 eV", "doubts": ["Scissions were searched for within a row of dimers. One across the trough between two rows is given only if a pose fell that way, and its top might be lower, as one molecule's was by 0.25 eV."], "whole_molecule": {"held_by": "one of its H, which bridges to the face's Si", "shortest_distances_Å": {"its H to the face's Si": 1.79}, "its_most_stretched_bond": "Si–H, by 5%", "binding_energy_eV": {"r²SCAN+rVV10": -0.63, "rev-vdW-DF2": -0.6, "optB88-vdW": -0.68, "HSE06-D3(BJ)": -0.84, "spread": "0.24 eV (38%)"}, "vibrations": "calculated", "desorption": {"log10_prefactor_per_second_at_500_C": 15.3, "log10_rate_constant_per_second": {"r²SCAN+rVV10": [11.7, 12.2, 12.5], "rev-vdW-DF2": [11.9, 12.4, 12.7], "optB88-vdW": [11.4, 11.9, 12.3], "HSE06-D3(BJ)": [10.2, 10.8, 11.3], "spread": [1.6, 1.4]}}}, "fastest_reaction_by_r²SCAN+rVV10_at_500_C": {"equation": "Si₂H₆ → SiH₂(SiH₃)* + H*", "doubts": ["Some of these results are doubtful; see the notes after them."], "sort": "scission of its Si–H bond", "lengths_at_its_top_Å": {"Si–H, parting": 1.62, "Si–Si, forming": 2.97, "H–Si, forming": 1.85}, "barrier_eV": {"r²SCAN+rVV10": 0.12, "rev-vdW-DF2": 0.18, "optB88-vdW": 0.24, "HSE06-D3(BJ)": 0.22, "spread": "0.12 eV (100%)"}, "top_eV": {"r²SCAN+rVV10": -0.51, "rev-vdW-DF2": -0.42, "optB88-vdW": -0.44, "HSE06-D3(BJ)": -0.62, "spread": "0.20 eV (39%)"}, "reaction_energy_eV": {"rev-vdW-DF2": -2.01, "optB88-vdW": -2.08, "HSE06-D3(BJ)": -2.32}, "vibrations": "calculated", "log10_prefactor_per_second_at_500_C": 11.4, "notes_on_the_results": {"doubts": ["By r²SCAN+rVV10 at 500 °C its product mostly falls back, so its rate rests on the assumed further step, and would be higher if that is quicker."]}}, "other_reactions": [{"equation": "Si₂H₆ → SiH₃* + SiH₃*", "doubts": ["Its top is the highest structure on the lowest way through all that DFT's search calculated, and may be no true saddle."], "r²SCAN+rVV10": {"top_eV": 0.05, "reaction_energy_eV": -2.58}}]}, "HfO₂": {"cell": "1.19 nm², 105 atoms before the gas, 1×1 k-points and 540 eV", "whole_molecule": {"held_by": "no bond or hydrogen bond, going by distances", "shortest_distances_Å": {"its H to the face's Hf": 2.54}, "binding_energy_eV": {"r²SCAN+rVV10": -0.6, "rev-vdW-DF2": -0.5, "optB88-vdW": -0.68, "HSE06-D3(BJ)": -0.79, "ωB97M-V": -0.67, "spread": "0.29 eV (48%)"}, "vibrations": "calculated", "desorption": {"log10_prefactor_per_second_at_500_C": 14.7, "log10_rate_constant_per_second": {"r²SCAN+rVV10": [11.5, 11.9, 12.2], "rev-vdW-DF2": [12.2, 12.6, 12.8], "optB88-vdW": [10.9, 11.4, 11.8], "HSE06-D3(BJ)": [10.1, 10.7, 11.1], "ωB97M-V": [10.9, 11.4, 11.8], "spread": [2.1, 1.9]}}}, "fastest_reaction_by_r²SCAN+rVV10_at_500_C": {"equation": "O–H* + Si₂H₆ → O–SiH₂(SiH₃)* + H₂", "sort": "exchange of its H with the face's O–H", "lengths_at_its_top_Å": {"O–H, parting": 1.33, "Si–H, parting": 1.91, "H–H, forming": 0.92, "Si–O, forming": 1.69}, "barrier_eV": {"r²SCAN+rVV10": 0.79, "rev-vdW-DF2": 0.79, "optB88-vdW": 0.85, "HSE06-D3(BJ)": 0.82, "ωB97M-V": 1.05, "spread": "0.26 eV (33%)"}, "top_eV": {"r²SCAN+rVV10": 0.19, "rev-vdW-DF2": 0.28, "optB88-vdW": 0.17, "HSE06-D3(BJ)": 0.03, "ωB97M-V": 0.38, "spread": "0.35 eV (184%)"}, "desorption_barrier_of_the_by_product_eV": {"r²SCAN+rVV10": 0.11, "rev-vdW-DF2": 0.09, "optB88-vdW": 0.12, "HSE06-D3(BJ)": 0.13, "ωB97M-V": 0.13, "spread": "0.04 eV (36%)"}, "vibrations": "calculated", "log10_prefactor_per_second_at_500_C": 10.7}, "other_reactions": [{"equation": "Si₂H₆ → SiH₃* + SiH₃*", "r²SCAN+rVV10": {"top_eV": 0.13, "reaction_energy_eV": -0.57}, "notes_on_the_results": {"doubts": ["At 500 °C its product mostly falls back."]}}, {"equation": "Si₂H₆ → SiH₂(SiH₃)* + H*", "doubts": ["Some of these results are doubtful; see the notes after them."], "r²SCAN+rVV10": {"top_eV": 0.28, "reaction_energy_eV": -0.07}, "notes_on_the_results": {"doubts": ["At 500 °C its product mostly falls back.", "Another proposed path, which might be lower, came to nothing in DFT.", "Its saddle is very loose, or another motion's.", "Its reaction energy is that of a lower form of the product, to which no way was calculated."]}}, {"equation": "O–H* + Si₂H₆ → O–SiH₃* + SiH₄", "r²SCAN+rVV10": {"top_eV": 0.34}}]}}, "comparison": {"about": "These are calculated steps on ideal slabs, and no forecast of whether or where a film grows, even where the methods agree. A rule that we built on such steps called 22 of 50 published cases of selective deposition rightly (44%), where always saying “no selectivity” gets 25. What follows comes from the same states as the rates above. The precursor's uptake is how often an empty site gains it for at least a second. Where the bound molecule stays that long, every collision is assumed to count, less any that a calculated saddle before that state turns back. Otherwise it's the collisions times the chance of its likeliest reaction that leaves its central atom there. It has a range where a product can fall back or carry that atom off, or where the whole molecule, if it ignored its neighbours, would fill most sites but leaves within a second, as the further step that uses that state up takes a second or no time. Where r²SCAN+rVV10 has a by-product leave within that second, its calculated exit is the further step, and gives no range.", "log10_of_the_precursor's_uptake_on_bare Si_over_that_on_HfO₂": {"r²SCAN+rVV10": [4.6, "2.9 to 4.2", "1.9 to 3.7"], "rev-vdW-DF2": [4.1, "2.2 to 4.3", "2.2 to 3.8"], "optB88-vdW": ["1.8 to 3.6", "1.5 to 3.2"], "HSE06-D3(BJ)": [4.1, "2.4 to 3.8", "1.5 to 3.4"]}, "at_500_C": "By r²SCAN+rVV10, on bare Si the precursor is taken up by reacting (Si₂H₆ → SiH₂(SiH₃)* + H*), at about 10^2 s⁻¹, or at about 10^3 s⁻¹ if that product, which can fall back, is used up at once. On bare Si that reaction may have an easier way than the one that is given, so the rate may be too low. On HfO₂ the precursor is taken up by reacting (O–H* + Si₂H₆ → O–SiH₂(SiH₃)* + H₂), at about 10^-1 s⁻¹. Its calculated uptake is at least tenfold faster on bare Si by all 4 methods."}, "run_times": {"about": "Measured hours of all the calculations that this pair draws on, most of which other records share. A card is a GPU.", "programs": ["dft", "dft", "PET-MAD-S 1.6.0", "simple-dftd3 1.7"], "r²SCAN+rVV10": {"core_hours": 338.42}, "rev-vdW-DF2": {"core_hours": 10.26}, "optB88-vdW": {"core_hours": 11.6}, "HSE06-D3(BJ)": {"core_hours": 110.9, "card_hours": 0.01}, "ωB97M-V": {"core_hours": 283.33, "card_hours": 0.01}, "searches, and other runs": {"core_hours": 146.69, "card_hours": 0.23}}}